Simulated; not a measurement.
{"material": "AlN with Mg on 25% of the cation sites and Ta on 12.5% of the cation sites, as a (0001) film at 0% biaxial strain", "series": ["AlN with 2n Mg on cation sites and n Ta on cation sites, in a cell of 48 formula units, as a film at 0% strain: the number n changes", "AlN with 12 Mg on cation sites and 6 Ta on cation sites, in a cell of 48 formula units, as a film: the strain changes"], "method": "Plane-wave PAW DFT in our DFT code, with static nuclei, in a neutral periodic cell of 48 formula units, Al30Mg12Ta6N48. Structures were searched with the learned potential PET-MAD, which also proposed the steps, and relaxed on r²SCAN+rVV10's forces at the k-point (¼, ¼, ¼). Values in r²SCAN, PBEsol and LDA are each relaxed again in that functional, on its own lattice, and HSE06's are single points on the r²SCAN+rVV10 structures. Energies, gaps and charges are taken on four k-points that include Γ, after a search for lower electronic states, which also tries spin in the main method, and in the others if the gap is narrow. A gap is between the last filled and the first empty level there, a defect's included. The smooth cutoff is centred at 570 eV, or 510 eV in HSE06. The film is a bulk cell with no surfaces, whose plane is held at this strain from the same composition's stress-free wurtzite phase (positive is tensile). Its height is free. The cations are in one fixed quasi-random arrangement. Coordinations are Hoppe's effective ones, with their weighted bond lengths. The dopants' and vacancies' sites aren't searched again in the reversed state, so it can differ in energy. Uniform reversal is a climbing elastic band on which the columns of atoms along c are held in step. The atoms are otherwise free. A barrier is its top over the starting state. That top wasn't tested for a second unstable direction, so a lower way may lie beside it. The polarisation is half the charge that a reversal moves along c, by Berry phases. Those phases, and the images' and the reversed state's energies, are at (¼, ¼, ¼). The steepest slope is the field along c at which the band's own path would run downhill throughout. Nothing is relaxed in a field, so it only estimates the intrinsic coercive field. Real films switch by nuclei and moving walls, at lower fields. The free path holds no atoms, and its barrier depends on the cell's size. It was searched with PET-MAD, on which its way between the saddles rests. The other methods have only the saddle that is highest in the main one.", "known_errors": ["The checks against measurements give mean differences, for r²SCAN+rVV10 unless another method is named. Our marks were set beforehand. A value's is in brackets, and changes between compositions or stresses have to be within 50% of their size, with 80% going the right way.", "The polarisation, against the remanent one of AlScN, AlBN, AlYN, AlGdN, GaScN and ZnMgO films: 7% off on 15 values (mark 10%); the changes are 37% off; 6 of 6 go the right way. This met our marks.", "The steepest slope of a uniform reversal's energy against its polarisation, in stress-free cells, against alloy films' coercive fields: 4.0 times as large on 9 values (mark 50%). This missed our marks. In clamped AlScN it's 6 times. Films switch by nuclei and moving walls.", "That slope's relative changes, against those of coercive fields: the changes are 39% off; 12 of 14 go the right way. This met our marks.", "Barriers have no measured values. Other dopants weren't checked, nor the effects of vacancies.", "VASP's r²SCAN+rVV10 differs by 1% on 6 barriers (of 228 meV per formula unit on average).", "In undoped crystals, on 24 barriers (of 409 meV per formula unit on average), the differences from the RPA are 3% for r²SCAN+rVV10, 4% for r²SCAN, 8% for PBEsol, 4% for LDA and 2% for HSE06.", "The free path is searched twice, the second time harder, and the lower sound one is kept. ", "Our DFT code warns that the Berry phases' mesh is coarse, but 2×2×4 k-points changed 7 polarisations by 0.2% at most.", "Another quasi-random arrangement of the dopants changed 12 uniform barriers by 4% on average, and 19 meV per formula unit at most."], "starting_state": {"r²SCAN+rVV10": {"a_A": 3.218, "c_A": 5.051, "c_over_a": 1.57, "mean_u": 0.3865, "least_and_most_buckling_of_a_column_A": [0.4, 0.7], "volume_per_cation_site_A3": 22.64, "by_element": {"Al": {"coordination": 3.9, "bond_A": 1.897, "bader_charge_e": 2.49}, "Ta": {"coordination": 3.9, "bond_A": 1.947, "bader_charge_e": 2.51}, "Mg": {"coordination": 3.9, "bond_A": 2.042, "bader_charge_e": 1.7}, "N": {"coordination": 3.8, "bond_A": 1.932, "bader_charge_e": -2.3}}, "mean_stress_in_the_plane_GPa": 0.0}, "gap_eV": {"r²SCAN+rVV10": 1.91, "HSE06": 2.75}}, "uniform_reversal": {"by the layered hexagonal structure": {"motion": "Each buckled layer flattens, and buckles the other way.", "barrier_meV_per_formula_unit": {"r²SCAN+rVV10": 225.8, "r²SCAN": 235.1, "PBEsol": 195.8, "LDA": 189.9, "HSE06": 228.9}, "polarisation_uC_per_cm2": {"r²SCAN+rVV10": 122.3, "r²SCAN": 122.4, "PBEsol": 121.0, "LDA": 122.1}, "steepest_slope_as_a_field_there_and_back_MV_per_cm": {"r²SCAN+rVV10": [21.9, 20.5], "r²SCAN": [22.9, 21.5], "PBEsol": [19.1, 17.9], "LDA": [18.8, 17.5]}, "reversed_state's_energy_meV_per_formula_unit": {"r²SCAN+rVV10": -0.5, "r²SCAN": -0.4, "PBEsol": -0.4, "LDA": -0.6}, "r²SCAN+rVV10": {"anions'_mean_travel_against_the_cations_A": 1.147, "effective_charge_of_an_anion_over_that_travel_e": -3.01, "images": {"charge_switched_uC_per_cm2": [0.0, 7.5, 17.8, 32.8, 55.2, 85.6, 119.9, 155.4, 184.9, 208.3, 224.9, 236.5, 244.6], "energy_meV_per_formula_unit": [0.0, 12.0, 42.5, 87.8, 145.4, 201.2, 225.5, 200.2, 146.9, 90.6, 43.5, 11.5, -0.5], "largest_force_left_eV_per_A": 0.06}}, "top": {"r²SCAN+rVV10": {"a_A": 3.218, "c_A": 4.465, "c_over_a": 1.388, "mean_u": 0.4984, "least_and_most_buckling_of_a_column_A": [0.0, 0.01], "volume_per_cation_site_A3": 20.02, "by_element": {"Al": {"coordination": 3.7, "bond_A": 1.853, "bader_charge_e": 2.52}, "Ta": {"coordination": 4.1, "bond_A": 1.951, "bader_charge_e": 2.52}, "Mg": {"coordination": 3.9, "bond_A": 1.98, "bader_charge_e": 1.7}, "N": {"coordination": 3.8, "bond_A": 1.891, "bader_charge_e": -2.31}}, "mean_stress_in_the_plane_GPa": -27.0}, "gap_eV": {"r²SCAN+rVV10": 0.93, "HSE06": 1.59}}}}, "lowest_free_path_found": {"search": "PET-MAD relaxed 10 paths, towards 1 reversed state. The one that was kept, by its r²SCAN+rVV10 top, began as the route by the layered hexagonal structure, taken by single columns. It has 19 high summits in PET-MAD, of which r²SCAN+rVV10 refined 1.", "barrier_meV_per_formula_unit": {"r²SCAN+rVV10": 62.8, "r²SCAN": 60.0, "PBEsol": 59.5, "LDA": 62.1, "HSE06": 59.0}, "r²SCAN+rVV10": {"barrier_eV_per_cell": 3.01, "barrier_over_the_lowest_uniform_one": 0.28, "columns_at_the_top": {"under a fifth of the way": 13, "on their way": 2, "over four fifths of the way": 9}}, "top": {"r²SCAN+rVV10": {"a_A": 3.218, "c_A": 5.115, "c_over_a": 1.59, "mean_u": 0.4779, "least_and_most_buckling_of_a_column_A": [-0.68, 0.73], "volume_per_cation_site_A3": 22.93, "by_element": {"Al": {"coordination": 3.8, "bond_A": 1.889, "bader_charge_e": 2.49}, "Ta": {"coordination": 4.0, "bond_A": 1.954, "bader_charge_e": 2.52}, "Mg": {"coordination": 3.8, "bond_A": 2.039, "bader_charge_e": 1.7}, "N": {"coordination": 3.8, "bond_A": 1.926, "bader_charge_e": -2.3}}, "mean_stress_in_the_plane_GPa": -0.9}, "gap_eV": {"r²SCAN+rVV10": 2.01, "HSE06": 2.86}}}, "changes": {"from": "AlN with Mg on 25% of the cation sites and Ta on 12.5% of the cation sites, stress-free", "the barrier to uniform reversal by the layered hexagonal structure, in meV per formula unit": {"r²SCAN+rVV10": 155.7, "r²SCAN": 156.6, "PBEsol": 145.0, "LDA": 144.8, "HSE06": 158.2, "methods_agree_on_the_sign": "yes"}, "the barrier on the lowest free path found, in meV per formula unit": {"r²SCAN+rVV10": 3.0, "r²SCAN": -8.3, "PBEsol": 17.8, "LDA": 26.1, "HSE06": -1.4, "methods_agree_on_the_sign": "no"}, "the polarisation that reverses by the layered hexagonal structure, in μC/cm²": {"r²SCAN+rVV10": 0.0, "r²SCAN": 0.0, "PBEsol": 0.0, "LDA": 0.0, "methods_agree_on_the_sign": "too close to tell"}}, "r²SCAN+rVV10_structure_at_the_top_by_the_layered_hexagonal_structure": {"cell_A": [[9.653, 0.0, 0.0], [0.0, 11.146, 0.0], [0.0, 0.0, 8.93]], "fractional_positions": {"Al": "0.9968 0.0086 0.9558; 0.1659 0.2548 0.9703; 0.9883 0.0027 0.4909; 0.1643 0.2540 0.4742; 0.9956 0.1702 0.7203; 0.1554 0.4198 0.7149; 0.9968 0.6678 0.1838; 0.1668 0.9241 0.1908; 0.9945 0.5007 0.4636; 0.9923 0.6634 0.7605; 0.1636 0.9216 0.7520; 0.3362 0.1639 0.2171; 0.5074 0.4072 0.2240; 0.5073 0.2455 0.4636; 0.3373 0.4907 0.9722; 0.5058 0.7475 0.9640; 0.5017 0.9244 0.2350; 0.5071 0.9183 0.7084; 0.8312 0.2534 0.9596; 0.6642 0.1612 0.2004; 0.6716 0.0033 0.4723; 0.8260 0.2519 0.4864; 0.6722 0.1608 0.7428; 0.8394 0.4191 0.7264; 0.6668 0.4960 0.9528; 0.8308 0.9189 0.1999; 0.6728 0.4940 0.4911; 0.8313 0.7577 0.4842; 0.6770 0.6656 0.7206; 0.8312 0.9189 0.7443", "Ta": "0.9972 0.1642 0.2260; 0.1509 0.7574 0.4712; 0.3335 0.1636 0.7249; 0.3336 0.6642 0.2211; 0.3333 0.6641 0.7223; 0.6751 0.6617 0.2252", "Mg": "0.1645 0.4185 0.2288; 0.0015 0.4937 0.9841; 0.1670 0.7546 0.9719; 0.3413 0.9984 0.9776; 0.5009 0.2521 0.9784; 0.3306 0.0024 0.4634; 0.5063 0.4108 0.7193; 0.3369 0.4858 0.4713; 0.5088 0.7522 0.4788; 0.6617 0.9970 0.9712; 0.8373 0.4154 0.2179; 0.8280 0.7544 0.9622", "N": "0.9990 0.9944 0.2232; 0.1726 0.2436 0.2232; 0.9967 0.1677 0.4694; 0.1548 0.4137 0.4819; 0.9992 0.0054 0.7238; 0.1560 0.2528 0.7190; 0.9999 0.1728 0.9759; 0.1769 0.4132 0.9598; 0.0002 0.5149 0.2361; 0.1606 0.7573 0.2248; 0.9887 0.6693 0.4723; 0.1487 0.9239 0.4718; 0.9983 0.5074 0.7098; 0.1581 0.7544 0.7165; 0.9995 0.6670 0.9706; 0.1568 0.9265 0.9690; 0.3317 0.9998 0.2225; 0.4995 0.2421 0.2251; 0.3307 0.1795 0.4813; 0.5159 0.4088 0.4619; 0.3328 0.9902 0.7179; 0.5077 0.2363 0.7150; 0.3227 0.1706 0.9580; 0.5031 0.4240 0.9798; 0.3462 0.4981 0.2199; 0.5004 0.7554 0.2224; 0.3276 0.6680 0.4709; 0.5089 0.9223 0.4744; 0.3266 0.4981 0.7217; 0.5094 0.7461 0.7205; 0.3408 0.6605 0.9710; 0.4998 0.9017 0.9671; 0.6680 0.9985 0.2261; 0.8265 0.2422 0.2225; 0.6706 0.1655 0.4711; 0.8346 0.4132 0.4815; 0.6706 0.9989 0.7158; 0.8339 0.2496 0.7214; 0.6757 0.1690 0.9703; 0.8261 0.4127 0.9601; 0.6632 0.4972 0.2220; 0.8420 0.7555 0.2266; 0.6788 0.6599 0.4640; 0.8335 0.9184 0.4700; 0.6764 0.5059 0.7202; 0.8347 0.7540 0.7184; 0.6600 0.6595 0.9805; 0.8430 0.9247 0.9717"}}, "run_times": ["one route's r²SCAN+rVV10 relaxations and elastic bands in our DFT code, with starts and steps from PET-MAD (96 atoms): 644 s on 8 vCPUs (Intel Xeon).", "a search for paths with PET-MAD, and its r²SCAN+rVV10 saddles in our DFT code, 2 runs (96 atoms): 3,859 to 9,197 s each on 16 vCPUs (Intel Xeon).", "r²SCAN+rVV10 single points in our DFT code, with a search for lower electronic states and Bader charges (96 atoms): 590 s on 8 vCPUs (AMD EPYC 9755).", "the phases, bands and saddle relaxed again in r²SCAN, in our DFT code, with steps from PET-MAD (96 atoms): 1,219 s on 8 vCPUs (Intel Xeon).", "r²SCAN single points in our DFT code, with a search for lower electronic states (96 atoms): 521 s on 8 vCPUs (Intel Xeon).", "the phases, bands and saddle relaxed again in PBEsol, in our DFT code, with steps from PET-MAD (96 atoms): 410 s on 8 vCPUs (AMD EPYC).", "PBEsol single points in our DFT code, with a search for lower electronic states (96 atoms): 414 s on 8 vCPUs (AMD EPYC).", "the phases, bands and saddle relaxed again in LDA, in our DFT code, with steps from PET-MAD (96 atoms): 401 s on 8 vCPUs (AMD EPYC).", "LDA single points in our DFT code, with a search for lower electronic states (96 atoms): 189 s on 8 vCPUs (AMD EPYC).", "HSE06 single points in our DFT code, with a search for lower electronic states (96 atoms): 60 s on one H100.", "r²SCAN+rVV10 single points in our DFT code, with a search for lower electronic states and Berry phases (96 atoms): 1,262 s on 8 vCPUs (Intel Xeon).", "r²SCAN single points in our DFT code, with a search for lower electronic states and Berry phases (96 atoms): 361 s on 8 vCPUs (AMD EPYC).", "PBEsol single points in our DFT code, with a search for lower electronic states and Berry phases (96 atoms): 224 s on 8 vCPUs (AMD EPYC).", "LDA single points in our DFT code, with a search for lower electronic states and Berry phases (96 atoms): 148 s on 8 vCPUs (AMD EPYC)."]}